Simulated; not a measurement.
{"formula": "CaZrV2O8", "space_group": "I-4m2", "property": "point defect", "of": {"defect": "Li on Ca's site"}, "method": {"name": "DD-RSH-CAM supercell at one k-point, with the atoms held where r²SCAN left them after a search in PBEsol, and corrected for its size", "program": "VASP 6.6.1, with our DFT code for the band gap and the permittivities, and pydefect 0.10.1 for the correction", "known_error": "Four deep acceptors' levels were 0.4 to 1.2 eV deeper than measured."}, "notes": ["Charges from +3 to −1 were calculated, in a supercell of 72 atoms whose images lie 9.9 Å apart. There, at one mean-value k-point, away from Γ, VASP relaxed 15 defect structures with PBEsol, and then, with r²SCAN, the best at each charge that the defect held. A relaxation stops, often at its first step in the second functional, once it is predicted to gain under 4 meV more in the first or 8 meV in the second, and that gain is counted. One that runs out of steps may have up to 50 meV left. The size correction (after Kumagai and Oba) uses a static permittivity of 13 to 21 by axis.", "VASP then ran DD-RSH-CAM on four of the defect's structures and on the perfect cell, with the atoms held. Those are the states that were stable in r²SCAN or might become so, and the hybrid hasn't tested any other charge. The valence-band top is the perfect cell's highest level, moved by r²SCAN's step from its k-point to the true top, and the gap of 5.4 eV is DD-RSH-CAM's by our DFT code. DD-RSH-CAM's share of exact exchange falls from 100% at short range to 23% at long range, which is the inverse of the crystal's electronic permittivity, and is half way between at 0.3 Å. Where a band edge is made of d levels whose shell isn't full, DD-RSH-CAM's gap can be far too wide: by 1 to 3 eV in the monoxides from MnO to NiO (Liu et al., 2020, J. Phys.: Condens. Matter 32, 015502). In our tests it is 0.7 eV too wide in TiO₂, whose shell is empty, and in LiCoO₂, whose cobalt has no moment, it is 6.5 eV where HSE06 gives 4.2.", "Only the nearest neighbours are listed, so longer bonds may be left out.", "The remaining notes are on the crystal's structure and ground state.", "In our tests on thirteen oxides of pentavalent V, the gap in r²SCAN was from 13% narrower than the measured one to 30% wider, and more often wider."], "caution": "Some of these results are doubtful; see the notes after them.", "structure": {"cell": {"a": 7.011, "c": 6.143}, "sites": [["Ca", "2a", 0, 0, 0], ["Zr", "2c", 0, 0.5, 0.25], ["V", "2b", 0, 0, 0.5], ["V", "2d", 0, 0.5, 0.75], ["O", "8i", 0.1964, 0, 0.6649], ["O", "8i", 0.3219, 0, 0.0612]], "relaxed_in": "r²SCAN", "starting_structure": "a calculated one from the Materials Project"}, "values": {"host_band_gap_eV": 5.35, "stable_charges": null, "transition_levels": [{"charges": "+2/0", "above_valence_band_eV": null, "below_conduction_band_eV": null}, {"charges": "0/-1", "above_valence_band_eV": 1.76, "below_conduction_band_eV": 3.59}]}, "ground_state": {"method": "r²SCAN", "program": "our DFT code", "energy_above_hull_meV_per_atom": 0, "magnetic_order": "none"}, "notes_on_the_results": {"notes": ["The study in r²SCAN has these doubts. The closed shell at a charge of +1 came out unstable beside a stable open one, from whose structure it wasn't started. So a lower form or spin of it may have been missed, and its energy and levels aren't settled. By this method a hole also traps itself in the perfect crystal, by 0.35 eV, so no more than the rest of its depth binds it to the defect. The hybrid ran only on its structures, so a level beside a charge of +1 isn't settled here either.", "As the Fermi level rises through the gap, the defect's charge seems to go from +2 to 0, then −1. (+2/0) isn't settled, and came out 1.52 eV above the valence-band top and 3.84 eV below the conduction-band bottom. It takes more than one electron at once (negative U), and there the charge +1 lies 0.40 eV higher. (0/−1) lies 1.76 eV above the valence-band top and 3.59 eV below the conduction-band bottom.", "Counting from the valence-band top, the study from r²SCAN's energies, in HSE06's gap of 4.0 eV, has (+2/0) at 0.62 eV; (0/−1) at 0.80 eV. That puts (+2/0) 3.36 eV and (0/−1) 3.18 eV below HSE06's conduction-band bottom. That study's energy at a charge of 0 isn't plain r²SCAN's, whose self-interaction tends to spread a carrier. The trapped hole's energy is taken from its orbital, as calculated in the same structure without that carrier. Not all of that study's levels are settled.", "At a charge of −1, it has 8 O at 2.18 to 2.53 Å, where Ca had 8 O at 2.29 to 2.48 Å. At a charge of 0, with one unpaired electron and 58% of the atoms' spin on one O, it has 8 O at 2.00 to 2.67 Å, where Ca had 8 O at 2.29 to 2.48 Å. At a charge of +2, with one unpaired electron and 64% of the atoms' spin on one O, it has 7 O at 1.85 to 2.53 Å, where Ca had 8 O at 2.29 to 2.48 Å (of which 1 O is now 2.76 Å away), and lies 0.5 Å off the site, and one O atom has moved 1.0 Å towards the defect's site, and two O have formed a bond of 1.35 Å.", "At a charge of 0, DD-RSH-CAM leaves a force of 3.1 eV/Å, net of any in the perfect cell, on an atom, so that state might gain up to some tenths of an eV by relaxing. With self-interaction taken out, the study in r²SCAN traps a hole 0.80 eV from the valence-band top, at a charge of 0. Methods can differ by half an eV or more on such a carrier, even on one structure."]}, "run_times": {"this_property": ["Our DFT code, r²SCAN DFPT permittivity and Born charges with their ground state (12 atoms, 5×5×5 k-mesh, further k-points of its own for the field's response): 16 s on 4 vCPUs (Intel Xeon 6975P-C).", "Our DFT code, RPA@r²SCAN dielectric matrix at one q-point with its ground state (12 atoms, 4 k-points, 630 empty bands, 150 eV screening cutoff): 13 s on 16 vCPUs (Intel Xeon).", "Our DFT code, DD-RSH-CAM single point (12 atoms, 4×4×4 k-mesh): 15 s on 16 vCPUs (AMD EPYC).", "Our DFT code, DD-RSH-CAM's screened stand-in single point with band energies (12 atoms, 4×4×4 k-mesh, bands at 1 k-point): 33 s on 16 vCPUs (AMD EPYC).", "Our DFT code, r²SCAN single point (12 atoms, 4×4×4 k-mesh): 4 s on 4 vCPUs (AMD EPYC 9R45).", "Our DFT code, HSE06 single point with band energies (12 atoms, 4×4×4 k-mesh, bands at 1 k-point): 28 s on 16 vCPUs (AMD EPYC).", "Our DFT code, r²SCAN single point with band energies (12 atoms, 5×5×5 k-mesh, bands at 4 k-points): 8 s on 4 vCPUs (AMD EPYC).", "Our DFT code, r²SCAN DFPT Γ-point phonons, permittivity and Born charges with their ground state (12 atoms, 5×5×5 k-mesh, further k-points of its own for the field's response): 1.8 min on 4 vCPUs (Intel Xeon Platinum 8488C).", "pydefect, finite-size charge corrections, 26 runs: 2 to 3 s each on 4 vCPUs, summing to 55 s.", "Its runs, timed or not, include those on the perfect crystal, and the semilocal search for the defect's structures."]}}